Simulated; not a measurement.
{"formula": "LaAlNpO6", "space_group": "P-31c", "property": "relaxed structure and formation energy", "method": {"name": "r²SCAN", "program": "dft", "known_error": "On compounds of Pa to Cm in our tests, with or without rVV10, it missed over 50 measured formation enthalpies by 0.07 to 0.08 eV per atom and 147 volumes by 2.2% on average."}, "notes": ["A learned potential took the relaxation's first steps, and DFT finished it. No distortion of lower symmetry was looked for, except any that an order of spins or orbitals brings, so the crystal may be unstable against one.", "The values with spin–orbit coupling rest on a further run, with no atom moved and the spins started along c. All the others leave it out. With Pa to Cm we haven't tested the coupling's effect on the formation energy against measurement, and it can differ much between functionals and between programs.", "The hull is built from a list of measured and predicted phases of these elements, in the same method. Most of those were relaxed by a learned potential and then loosely by DFT, which in a few left the potential's cell as it was.", "In our tests the cohesive energies of Th to Cm missed by up to 1 eV per atom.", "The formation energy is relative to double hcp La, fcc Al, α-Np and O₂ molecules.", "Our list of phases has no other structure of this formula, so none was compared.", "A partly filled 5f shell has several states in r²SCAN, and a calculation can end in one that is up to 0.1 eV per atom above the lowest, with another gap and another ranking of the magnetic orders.", "The moments on neptunium are the spins alone, without the orbital moment, which opposes the spin and is usually as large or larger. The real moments on neptunium, and their order, may be quite different, or they may vanish.", "Neptunium has no stable isotope, so this crystal is radioactive.", "With spin–orbit coupling a gap in r²SCAN is usually too narrow, so it needn't be nearer the real one than the gap without.", "r²SCAN can choose the wrong magnetic order, or give one to a crystal that really has none."], "caution": "Some of these results are doubtful; see the notes after them.", "values": {"formation_energy_eV_per_atom": -3.306, "energy_above_hull_meV_per_atom": 44, "cohesive_energy_eV_per_atom": 6.52, "band_gap_eV": 2.06, "gap_is_direct": false, "least_direct_gap_eV": 2.07, "density_g_per_cm3": 6.64, "volume_Å3_per_atom": 13.86, "magnetic_order": "ferromagnetic", "kind_of_order_is_decided_in_this_method": false, "net_moment_μB_per_formula_unit": 1.0, "formation_energy_with_spin_orbit_eV_per_atom": -3.341, "band_gap_with_spin_orbit_eV": 1.8, "dimensions_of_bonding": 3, "is_polar": false, "nearest_neighbours_Å": {"Al–O": 1.93, "Np–O": 2.06, "La–O": 2.45}, "neighbours": {"La": "6 O at 2.45 Å [LaO₆ octahedron, angles 85 to 95°]", "Al": "6 O at 1.93 Å [AlO₆ octahedron, angles 84 to 93°]", "Np": "6 O at 2.06 Å [NpO₆ octahedron, angles 78 to 95°]", "O": "1 Al at 1.93 Å, 1 Np at 2.06 Å and 1 La at 2.45 Å"}, "shortest_distances_of_other_pairs_Å": {"Al–Np": 3.03}, "lowest_mixture_of_other_formulas": [{"formula": "La2Np2O9", "space_group": "P-1", "share_of_atoms": 0.722, "formation_energy_eV_per_atom": -3.366, "structure_is_by_analogy": true}, {"formula": "Al2O3", "space_group": "R-3c", "share_of_atoms": 0.278, "formation_energy_eV_per_atom": -3.308, "structure_is_from": "the Materials Project"}], "energy_above_that_mixture_meV_per_atom": 44}, "structure": {"cell": {"a": 5.253, "c": 10.439}, "sites": [["La", "2b", 0, 0, 0], ["Al", "2c", "1/3", "2/3", 0.25], ["Np", "2d", "2/3", "1/3", 0.25], ["O", "12i", 0.0195, 0.3752, 0.1461]], "relaxed_in": "r²SCAN", "before_relaxation": {"source": "a calculated one from the Alexandria database", "space_group": "P-31c", "cell": {"a": 5.288, "c": 10.481}, "sites": [["La", "2b", 0, 0, 0], ["Al", "2c", "1/3", "2/3", 0.25], ["Np", "2d", "2/3", "1/3", 0.25], ["O", "12i", 0.0186, 0.3734, 0.1456]]}}, "notes_on_the_results": {"notes": ["The lowest orders that were compared lie within 1 meV per magnetic atom of each other, so in this method the crystal would order only below about 10 K, if at all, unless other pairs of spins couple more strongly.", "Through its 6 O, La shares corners with 6 Al and 6 Np. Through its 6 O, Al shares edges with 3 Np, and corners with 6 La. Through its 6 O, Np shares edges with 3 Al, and corners with 6 La.", "The magnetic order is undecided, since the lowest states are too close to rank with confidence.", "The band gap is indirect, from Γ to a point near k = (0.25, 0.04, 0). Both edges of the gap belong to the majority spin. The least direct gap within one spin lies at a point near k = (0.25, 0, 0). r²SCAN puts the filled 5f levels of neptunium too high and the empty ones too low, so the real gap may be much wider than r²SCAN's, as it was by 1.5 to 2 eV in our tests of three dioxides. Here k is in the reciprocal axes of the conventional cell."]}, "run_times": {"relaxation_and_ground_state": ["The learned potential PET-OMat, first guess at the structure, which DFT may not use (18 atoms): 7 s on 4 vCPUs (AMD EPYC).", "r²SCAN single point, 5 runs: from 7 s (18 atoms, 32 k-points, light settings) to 42 s (18 atoms, 48 k-points, spin-polarised) on 4 vCPUs (Intel Xeon), summing to 2.0 min.", "r²SCAN single point, 11 runs (spin-polarised): from 8 s (18 atoms, 32 k-points, light settings) to 52 s (18 atoms, 196 k-points) on 16 vCPUs, summing to 5.3 min.", "r²SCAN relaxation (18 atoms, 48 k-points, spin-polarised, 6 steps): 47 s on 16 vCPUs (Intel Xeon).", "r²SCAN single point with band energies, 2 runs (18 atoms, 196 k-points, spin-polarised): 36 s (bands at 37 k-points) and 46 s (bands at 16 k-points) on 16 vCPUs.", "r²SCAN single point with band energies (18 atoms, 32 k-points, bands at 18 k-points, spin-polarised): 66 s on 4 vCPUs (Intel Xeon).", "r²SCAN+SOC single point with band energies, 2 runs (18 atoms, 32 k-points): 1.7 min (bands at 18 k-points) and 2.5 min (with a search for the band edges over many further k-points) on 16 vCPUs.", "Together these used 3.3 vCPU-hours."]}}